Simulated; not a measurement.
{"formula": "BiCu3S3", "space_group": "P2_12_12_1", "property": "the band gap in LAK, TASK, mTASK or HLE17, semilocal stand-ins for a hybrid", "method": {"name": "a meta-GGA made for gaps, starting from the crystal as relaxed in r²SCAN", "program": "VASP 6.6.1", "settings": {"functional": "mTASK"}, "run_in": "mTASK", "in_general": "Each meta-GGA is self-consistent on the ground state's structure and magnetic order, without spin–orbit coupling. In our tests against measured gaps, mean errors for s–p semiconductors and wide-gap insulators were: TASK +0.1 and −0.5 eV, mTASK +0.4 and +0.5, LAK −0.2 and −2.4, HLE17 −0.3 and −1.7, and r²SCAN −0.6 and −2.5. All were low for oxides with empty d shells, and TASK averaged −0.7 in oxides and fluorides. VASP gives the levels, and our own scripts find the band edges. Any check in GPAW calls Libxc through a wrapper of our own for LAK and HLE17, and makes some of its PAW files afresh.", "caveats": ["With Tl, Pb or Bi, mTASK's gaps lay 1.0 eV over the measured ones on average in our six tests, partly for want of spin–orbit coupling."]}, "notes": ["With Tl, Pb or Bi, mTASK's gaps lay 1.0 eV over the measured ones on average in our six tests, partly for want of spin–orbit coupling."], "values": {"band_gap_in_mTASK_in_eV": 1.35, "excess_of_the_least_direct_gap_over_the_band_gap_in_mTASK_in_eV": 0.14}, "structure": {"cell": {"a": 6.659, "b": 7.73, "c": 10.46}, "sites": [["Bi", "4a", 0.1232, 0.1961, 0.263], ["Cu", "4a", 0.0256, 0.5599, 0.5417], ["Cu", "4a", 0.0645, 0.1734, 0.5962], ["Cu", "4a", 0.1282, 0.3637, 0.9145], ["S", "4a", 0.0932, 0.8088, 0.4271], ["S", "4a", 0.1019, 0.8271, 0.0585], ["S", "4a", 0.118, 0.5514, 0.7491]], "relaxed_in": "r²SCAN", "starting_structure": "a measured one from the Crystallography Open Database"}, "notes_on_the_results": {"notes": ["Band gap in mTASK, by VASP, on the structure that r²SCAN gave: 1.35 eV, indirect, from Γ to a point near k = (0.5, 0.14, 0.49). The least direct gap is 1.50 eV, at a point near k = (0, 0.17, 0). Here k is in the reciprocal axes of the conventional cell.", "Band gap in r²SCAN itself, by our DFT code in the ground state: 1.00 eV, indirect, from Γ to a point near k = (0.5, 0.12, 0.5)."]}, "run_times": {"this_calculation": ["VASP, mTASK ground state and band-edge search (28 atoms, 36 k-points): 2.1 h on 16 vCPUs (Intel Xeon)."]}}